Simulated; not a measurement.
{"formula": "Zr2Rh6C", "space_group": "Fm-3m", "property": "electric field gradients and quadrupole couplings", "method": {"name": "r²SCAN", "program": "dft", "known_error": "In our tests on 74 crystals, 83 quadrupole couplings of various elements lay typically 10% from the measured ones, and within 25% four times in five, though small ones can be far off."}, "notes": ["The gradients are for atoms at rest. Vzz is the tensor's principal value of largest size."], "structure": {"cell": {"a": 7.999}, "sites": [["Zr", "8c", 0.25, 0.25, 0.25], ["Rh", "24e", 0.2538, 0, 0], ["C", "4a", 0, 0, 0]], "relaxed_in": "r²SCAN", "starting_structure": "a calculated one, made by putting other elements into a structure from the Materials Project or the Crystallography Open Database and relaxing it with the learned potential PET-OMat"}, "values": {"sites": {"Zr": {"Vzz_1e21_V_per_m2": 0.0}, "Rh": {"Vzz_1e21_V_per_m2": -1.34, "asymmetry": 0.0, "Vzz_axis": "along ⟨100⟩ (towards a neighbouring C)"}, "C": {"Vzz_1e21_V_per_m2": 0.0}}}, "ground_state": {"method": "r²SCAN", "program": "dft", "energy_above_hull_meV_per_atom": 0, "magnetic_order": "none"}, "notes_on_the_results": {"notes": ["Among the atoms of Rh, Vzz lies along 3 different directions.", "By Löwdin's projections, Rh's d orbitals hold 8.26 electrons, and dxy + dx²−y² − (dxz + dyz)/2 − dz² is +0.29, with z along the axis of Vzz. These counts move charge from anions to cations, so they compare only between sites with like neighbours, and to about 0.03 electron. A positive imbalance makes Vzz more positive, but uneven p orbitals, which aren't counted, often outweigh it."]}, "run_times": {"this_property": ["r²SCAN single point with electric field gradients, 2 runs (9 atoms): 13 s (11×11×11 k-mesh) and 23 s (15×15×15 k-mesh) on 4 vCPUs (AMD EPYC).", "r²SCAN single point (9 atoms, 9×9×9 k-mesh): 11 s on 4 vCPUs (AMD EPYC).", "Together these used 3.1 vCPU-minutes."]}}